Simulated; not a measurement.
{"formula": "Sb2S3", "space_group": "Pnma", "property": "relaxed structure and ground state", "method": {"name": "B3LYP", "program": "dft", "in_general": "The crystal is relaxed with density functional theory in a plane-wave PAW code, using B3LYP, a hybrid functional that was fitted to molecules, with a fifth of exact exchange, with spin. DFT starts from a learned potential's guess (PET-MAD or PET-OMat) where that lies near the starting structure, and from the starting structure too where the guess goes far. A few collinear magnetic orders are tried wherever a moment survives, and the relaxation keeps the starting symmetry unless such an order lowers it. All this is at 0 K, for perfectly ordered crystals, without zero-point energy, spin–orbit coupling, a Hubbard U or long-range dispersion forces. Here r²SCAN relaxes each crystal first and searches its magnetic orders. B3LYP then relaxes it again on a coarser k-mesh, and its energy is corrected to the usual mesh by the change that r²SCAN shows between the two. In HSE06, where we tested it, that leaves an error of about 2 meV per atom in an insulator, and up to 20 in a metal. Where both functionals give a crystal no moments and a gap of over 0.15 eV, and r²SCAN shows that the coarser mesh displaces its structure, that is corrected in the same way."}, "caution": "Some of these results are doubtful; see the notes after them.", "structure": {"cell": {"a": 13.285, "b": 3.888, "c": 11.911}, "sites": [["Sb", "4c", 0.0459, 0.25, 0.173], ["Sb", "4c", 0.374, 0.25, 0.9653], ["S", "4c", 0.0432, 0.25, 0.6163], ["S", "4c", 0.1827, 0.25, 0.3184], ["S", "4c", 0.3765, 0.25, 0.5661]], "relaxed_in": "B3LYP", "starting_structure": "a measured one from the Crystallography Open Database", "before_relaxation": {"space_group": "Pnma", "cell": {"a": 11.314, "b": 3.837, "c": 11.234}, "sites": [["Sb", "4c", 0.0294, 0.25, 0.174], ["Sb", "4c", 0.3506, 0.25, 0.964], ["S", "4c", 0.0498, 0.25, 0.623], ["S", "4c", 0.2078, 0.25, 0.3081], ["S", "4c", 0.3751, 0.25, 0.5612]]}}, "values": {"volume_Å3_per_atom": 30.76, "density_g_per_cm3": 3.67, "band_gap_eV": 2.45, "least_direct_gap_eV": 2.51, "magnetic_order": "none"}, "measured": ["Measured at 293 K: a = 11.314 Å, b = 3.837 Å and c = 11.234 Å (Kyono et al., Physics and Chemistry of Minerals, 2002; COD 9007051). The relaxed volume is 26.1% larger. In the measured cell, the relaxed fractional coordinates put the farthest atom 0.31 Å from its measured place. One Sb atom's 5 nearest S in the measured crystal lie at a mean of 2.76 Å, and in the relaxed one the same atoms lie at a mean of 2.87 Å. Either the calculation or the measurement may be at fault, since published coordinates are often much less sure than the cell."], "notes_on_the_results": {"notes": ["Relaxed Sb₂S₃: space group Pnma, 20 atoms in the primitive cell, 30.76 Å³ per atom, 3.67 g/cm³", "Neighbours: Sb1 has 3 S (1 at 2.51 and 2 at 2.54 Å) [SbS₃ trigonal pyramid]. Sb2 has 5 S (1 at 2.45, 2 at 2.72 and 2 at 2.87 Å). S1 has 3 Sb (1 at 2.45 and 2 at 2.87 Å). S2 has 3 Sb (1 at 2.51 and 2 at 2.72 Å). S3 has 2 Sb at 2.54 Å (100° apart). The shortest Sb–Sb distance is 3.89 Å.", "The strongest bonds, judged by their lengths, form chains, and the shortest contact between those is Sb–S at 3.63 Å.", "Elemental Sb couldn't be calculated in B3LYP, so there is no formation energy.", "Magnetism: no moments.", "r²SCAN had relaxed the crystal to 26.00 Å³ per atom.", "Band gap (B3LYP): 2.45 eV, indirect, from a point near k = (0.08, 0.07, 0.06) to the zone-boundary point k = (0, 0, 0.5). At their nearest, the two edges' k-points lie 0.26 Å⁻¹ apart. The least direct gap is 2.51 eV, at a point near k = (0, 0, 0.39). On this structure r²SCAN's gap is 1.61 eV, and its least direct gap is 1.66 eV. Here k is in the reciprocal axes of the conventional cell."], "on_the_method": {"caveats": ["Its layers, chains or molecules are all but unbound in this functional, so its volume probably depends on where the relaxation stopped."]}}, "run_times": {"this_calculation": ["r²SCAN single point, 2 runs (20 atoms): 10 s (12 k-points) and 47 s (20 k-points, spin-polarised) on 4 vCPUs (Intel Xeon).", "r²SCAN single point (20 atoms, 84 k-points): 11 s on 16 vCPUs (Intel Xeon).", "r²SCAN relaxation, 2 runs (20 atoms): 41 s (90 k-points, 2 steps) and 2.2 min (20 k-points, 8 steps) on 16 vCPUs (Intel Xeon).", "B3LYP relaxation, 2 runs (20 atoms, 12 k-points): 3.4 min (2 steps) and 28 min (9 steps) on 16 vCPUs (Intel Xeon).", "r²SCAN single point with band energies, 3 runs (20 atoms, 20 k-points): from 8 s (bands at 14 k-points) to 13 s (bands at 42 k-points) on 16 vCPUs (Intel Xeon), summing to 30 s.", "B3LYP single point with band energies (20 atoms, 24 k-points, bands at 2 k-points): 4.8 min on 32 vCPUs (Intel Xeon).", "Together these used 12 vCPU-hours."]}}